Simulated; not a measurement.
{"formula": "LiCl·H2O", "space_group": "Cmcm", "property": "point defect", "of": {"defect": "Cl on O's site"}, "method": {"name": "r²SCAN supercell at one k-point, searched from several starting structures in PBEsol, corrected for its size, and set against HSE06's band edges", "program": "VASP 6.6.1, with our DFT code for the band edges and the permittivity, and pydefect 0.10.1 for the correction"}, "notes": ["Charges from +1 to −1 were calculated, in a supercell of 80 atoms whose images lie 10.7 Å apart. There, at one mean-value k-point, away from Γ, VASP relaxed eleven defect structures with PBEsol, and then, with r²SCAN, the best at each charge that the defect held. A relaxation stops, often at its first step in the second functional, once it is predicted to gain under 4 meV more in the first or 8 meV in the second, and that gain is counted. One that runs out of steps may have up to 50 meV left. The size correction (after Kumagai and Oba) uses a static permittivity of 8.6 to 9.5 by axis.", "The remaining notes are on the crystal's structure and ground state.", "The gap in r²SCAN is typically 20 to 30% too narrow, by our tests."], "caution": "Some of these results are doubtful; see the notes after them.", "values": {"host_band_gap_eV": 6.94, "stable_charges": [1, -1], "transition_levels": [{"charges": "+1/-1", "above_valence_band_eV": 3.35, "below_conduction_band_eV": 3.59}], "formation_energy_with_fermi_level_at_valence_band_top_eV": {"+1": -0.31, "-1": 6.38}, "formation_energy_with_fermi_level_in_mid_gap_eV": 2.91, "growth_for_these_energies": {"favours_the_defect": "most", "chemical_potentials_from_elements_at_0_K_eV": {"Cl": -1.2, "O": -1.81}, "in_equilibrium_with": ["Cl₂ gas at 1000 K and 1 bar", "H₂ gas at 1000 K and 1 bar", "solid LiCl from the Materials Project"]}, "opposite_growth": {"chemical_potentials_from_elements_at_0_K_eV": {"Cl": -1.36, "O": -1.1}, "in_equilibrium_with": ["O₂ gas at 1000 K and 1 bar", "solid LiOH·H₂O from the Materials Project", "solid Li₄(OH)₃Cl from the Materials Project"], "adds_to_formation_energy_eV": 0.88}}, "structure": {"cell": {"a": 7.592, "b": 7.681, "c": 7.591}, "sites": [["Li", "4a", 0, 0, 0], ["Li", "4c", 0, 0.3197, 0.25], ["O", "8f", 0, 0.2652, 0.507], ["H", "16h", 0.1004, 0.3147, 0.5705], ["Cl", "8g", 0.2389, 0.0248, 0.25]], "relaxed_in": "r²SCAN", "starting_structure": "a measured one from the Crystallography Open Database"}, "ground_state": {"method": "r²SCAN", "program": "our DFT code", "energy_above_hull_meV_per_atom": 0, "magnetic_order": "none"}, "notes_on_the_results": {"notes": ["Aligned by the mean electrostatic potential, HSE06's valence-band top lies 0.59 eV below r²SCAN's, and its conduction-band bottom 0.20 eV above r²SCAN's, whose gap is 6.15 eV with the supercell's settings. Unless it is said below, a deep level stays put while those edges move, so its depth changes by that edge's shift.", "The level (+1/−1) takes more than one electron at once (negative U), and there the charge 0 lies 0.50 eV higher with its hole self-trapped (and its self-interaction taken out).", "At a charge of +1, it has 2 H at 1.66 to 1.72 Å and 2 Li at 2.39 Å, where O had 2 H at 0.98 Å and 2 Li at 2.00 to 2.04 Å, and 2 H atoms have moved 0.9 Å away from the defect's site. At a charge of −1, it has 2 H at 2.17 to 2.34 Å and 2 Li at 2.18 to 2.21 Å, where O had 2 H at 0.98 Å and 2 Li at 2.00 to 2.04 Å (of which 1 H is now 2.86 Å away), and lies 0.4 Å off the site, and 2 H atoms have moved 1.8 to 2.0 Å away from the defect's site.", "The following capture's numbers are only for information, and aren't settled, since one of its two states is never stable. At a charge of 0 the defect can capture an electron from the conduction-band bottom, which frees 4.09 eV. The atoms then move, by 8.3 amu^½ Å in mass-weighted distance, and give 1.99 eV to phonons, so the emission peaks at 2.10 eV. Of that relaxation, 0.47 eV is the correction for the cell's size, mostly for the ions' polarisation beyond it. The motion and its forces are only those within the cell. By the forces that set off that motion, the phonons' mean energy is 65 meV, and so the Huang–Rhys factor is 30. That makes the band 0.85 eV wide at half its height in the cold, and 0.92 eV at 300 K. The two states' parabolas cross 0.55 eV up, which is the classical barrier to capture without light. Any error in HSE06's gap passes into these energies. This capture is at the level (0/−1), 2.85 eV above the valence-band top and 4.09 eV below the conduction-band bottom. That isn't among the levels above, since the state at a charge of 0 misses being stable by 0.50 eV where it comes nearest. In that state the hole traps itself. It is shared by two Cl, which close from 3.30 to 2.50 Å and hold 48% and 45% of its orbital.", "At a charge of −1 at least one starting structure didn't settle, or rearranged the whole cell, and is left out.", "With the Fermi level at the valence-band top, the formation energy is 3.53 eV at a charge of 0. By these runs that charge is never stable.", "Cl₂, H₂ and O₂ are taken as no richer than at 1000 K and 1 bar, and all else is at 0 K. With the Fermi level less than 0.31 eV above the valence-band top, or less than 0.56 eV below the conduction-band bottom, its energy is below zero, so it would form until it had pushed the Fermi level back. The supercell's shape and volume were held, and the strain around this Cl reaches its images, so the formation energies may be too high or too low.", "Only the nearest neighbours are listed, so longer bonds may be left out. HSE06 often makes so wide a gap too narrow, by a few tenths of an eV or, in the widest, by over 2 eV, so levels may lie further from one edge or both than is given, and one just inside the true gap may be missed. The edges' error also passes into the formation energies of charged states, and of those with a shallow or localised carrier."], "on_the_method": {"known_error": "This sort of defect wasn't checked systematically, but donors' levels deeper than 0.1 eV were 0.4 eV from measured ones on average, and anion vacancies' 0.6 eV; formation energies were 0.5 eV off for Schottky and Frenkel pairs, nearly all in halides, and a like calculation of neutral oxygen vacancies was 0.8 eV off."}}, "run_times": {"this_property": ["Our DFT code, r²SCAN single point (20 atoms, 36 k-points): 7 s on 4 vCPUs (AMD EPYC).", "Our DFT code, HSE06 single point with band energies (20 atoms, 32 k-points, bands at 1 k-point): 22 s on 16 vCPUs (AMD EPYC).", "Our DFT code, r²SCAN single point with band energies (20 atoms, 108 k-points, bands at 4 k-points): 10 s on 4 vCPUs (AMD EPYC).", "Our DFT code, r²SCAN DFPT Γ-point phonons, permittivity and Born charges with their ground state (20 atoms, 36 k-points, further k-points of its own for the field's response): 22 s on 16 vCPUs (AMD EPYC).", "pydefect, finite-size charge corrections, 20 runs: 2 to 3 s each on 4 vCPUs, summing to 43 s.", "Its runs, timed or not, include those on the perfect crystal, and any on an element, but not those behind its hull of competing phases."]}}